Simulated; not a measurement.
{"formula": "TiCoAs", "space_group": "Pnma", "property": "surface energy and work function", "of": {"face": "(1 0 0)", "termination": "Ti, with Co at 0.70 Å beneath it as cut"}, "method": {"name": "r²SCAN on a slab", "program": "dft", "known_error": "In our r²SCAN tests, work functions were 0.2 eV too low on average and up to 0.7 (37 faces of 16 crystals), and five elements' mean surface energies within 21% of measurement; compounds' are untested."}, "notes": ["The slab has no spin, so any moment that Co would take up at the face is left out.", "The surface stress is rough: in our test on one face of a metal, it went from 0.8 to 1.9 N/m with the mesh and the thickness.", "The cut breaks 23.3 Ti–Co (2.74 to 2.96 Å), 15.6 Ti–As (2.59 Å), 15.6 Ti–Ti (3.18 to 3.23 Å), 7.8 Co–As (2.36 Å) and 7.8 Co–Co (2.64 Å) bonds per nm², for the two new faces together.", "The slab is bare and stoichiometric. A learned potential (PET-OMat) chose its cut and starting positions, from which r²SCAN relaxed it. A reconstruction may have been missed, and no other thickness was tried.", "The remaining notes are on the crystal's structure and ground state.", "r²SCAN puts the magnetic metals Cr, Fe and Co too low in energy beside many of their compounds, so one that has been made can seem unstable, most of all where that element is among its competing phases."], "values": {"surface_energy_J_per_m2": 2.31, "work_function_eV": 3.1, "tensile_surface_stress_averaged_over_directions_N_per_m": -3.4, "outer_atoms_move_out_from_slab_middle_A": {"Ti": -0.38}}, "structure": {"cell": {"a": 6.2, "b": 3.679, "c": 6.989}, "sites": [["Ti", "4c", 0.0242, 0.25, 0.1846], ["Co", "4c", 0.1362, 0.25, 0.5623], ["As", "4c", 0.2614, 0.25, 0.8803]], "relaxed_in": "r²SCAN", "starting_structure": "a calculated one from the Materials Cloud three-dimensional crystals database, as copied in the data set Massive Atomic Diversity", "slab": {"atoms": 24, "thickness_A": 12.4, "surface_cell": {"a": 3.68, "b": 6.99, "gamma": 90.0}}}, "ground_state": {"method": "r²SCAN", "program": "dft", "energy_above_hull_meV_per_atom": 95, "magnetic_order": "none"}, "notes_on_the_results": {"notes": ["The remaining notes are on the crystal's structure and ground state.", "The crystal lies 95 meV per atom above another structure of this formula, one built by analogy with a form of TiCoSb, in space group F-43m."]}, "run_times": {"this_property": ["The learned potential PET-OMat, first guess at the structure, which DFT may not use (12 atoms): 7 s on 4 vCPUs (Intel Xeon).", "The learned potential PET-OMat, screening and relaxations of candidate slabs, 3 runs (at most 112 atoms): from 61 s (1 face) to 5.5 min (13 faces) on 16 vCPUs, summing to 7.6 min.", "r²SCAN relaxation in a fixed cell, 3 runs (cell with vacuum): from 34 s (24 atoms, 60 k-points, 5 steps) to 98 s (60 atoms, 24 k-points, 6 steps) on 16 vCPUs (AMD EPYC), summing to 3.0 min.", "r²SCAN single point, 6 runs: from 22 s (24 atoms, 135 k-points, cell with vacuum) to 1.9 min (60 atoms, 48 k-points, cell with vacuum) on 16 vCPUs (AMD EPYC), summing to 4.4 min.", "Together these used 4.0 vCPU-hours.", "These runs were for 3 cuts of its faces together."]}}